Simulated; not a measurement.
{"series": "Guests put into the same voids of amorphous Ni₅₅W₄₅, in which only the guest changes", "guest": "Zn", "host": "amorphous Ni₅₅W₄₅", "what": "One extra Zn atom, put in turn into each cell's roomiest void and the roomiest that lies 4.5 Å or more from that, and the lowest way that was found out of the place in which it comes to rest. That can be the site of a host atom, which it has pushed away. These are single hops, often uphill or with neighbours moving too, and not a path across the film.", "method": "Plane-wave PAW DFT in our DFT code, in neutral cells at the host's own lattice, with a Gaussian smearing of 0.1 eV and no vibrational terms. r²SCAN relaxed the atoms to about 0.025 eV/Å, and ran climbing-image elastic bands to 0.06, at the one k-point (¼, ¼, ¼) and without the program's default test that a top has only one unstable direction. Its energies are single points with a search for lower electronic states, on a shifted 2×2×2 mesh, with a smooth cutoff centred on 510 eV, and are extrapolated to no smearing. PBEsol and RPBE have the same structures, scaled to the host's volume in that functional, with no relaxation or search of their own, so a very low barrier can come out negative. They start from r²SCAN's state, or for a foreign guest from V to Ni afresh, with a moment on it.", "search": "The learned potential PET-MAD-S 1.6 let the guest fall, up to six times, to any lower state that it found within 2 Å or behind a barrier under 0.3 eV. It then pulled it in up to 16 directions until it rested in a well 2 Å or more away, and relaxed up to six of those paths. r²SCAN ran up to four of the lowest. From r²SCAN's start, another learned potential then made bands to up to 32 points around the guest, and r²SCAN ran up to three of the lowest. Where r²SCAN met a lower start, both searches proposed again from there, for up to six rounds in all. r²SCAN's lowest band from the last start that moves the guest 1.8 Å or more is given, with any that ends in a well preferred. In 1 of the voids a like guest's result pointed to a much lower path or site, so its path, or its whole structure with this guest in its place, was tried too, with more rounds from any lower start. ", "definitions": "The solution energy is the cell's with the guest, less the host's and that of an atom of the guest's element. Where the host relaxed to a lower state once the guest was taken out, that state is the reference (host_settled_by_eV). The barrier is the path's top over its start, and the top over the element is the sum of those two. Any settling of the glass along the path counts in its top and end. An element's reference is its crystal, relaxed in each functional: hexagonal close-packed Zn. A rate is (kT/h) exp(−barrier/kT), with that prefactor assumed, for a guest that is already at the start. It ignores the hop back, and so is no rate of diffusion. Neighbours lie within 0.45 Å of the sum of the two covalent radii. Charges and volumes are Bader's, and are null where the program warned of unstable basins at or beside the guest, and for Be, whose charges proved erratic. Moments are Hirshfeld's, and in a host that is otherwise no magnet a small one on the cell alone may be an artefact. atoms_near lists those within 3.6 Å of the guest, by their x, y and z from it in Å. band is at the one k-point, and gives each image's distance of the guest from its start in Å, and its energy in eV. Of the other bands, an unfinished one was usually stopped as too high, so its top is no saddle, and one to no well ends under 0.05 eV below its top. band's_warnings are the program's own codes. estimated_change_at_a_relaxed_volume_eV comes from the pressures and the bulk modulus, and isn't included in any value.", "lab_check": "This missed its check. In 16 scored cases in glasses of metals alone, the main method's mean barrier was on average 48% from the measured activation energy of diffusion (Hahn et al., 1987; Dörner and Mehrer, 1991; Sharma et al., 1994; Faupel et al., 2003; Rigoni et al., 2024), and too low in all, where our mark was 20%. So these single hops' barriers and rates shouldn't be taken for those of long-range diffusion. Changes between guests in one glass were off by a mean of 0.18 eV, or 65% of their measured size, and 8 of the 8 over 0.3 eV had the right sign. Ag's mean barrier in CuZr was 32% over a doubtful measurement that we had set aside beforehand. No solution energy was checked.", "known_errors": "Sites differ, so in nitrides and carbides a case's mean solution energy has a standard error of about 0.24 eV (34% of its typical size), and its mean barrier one of 0.23 eV (18%). In other hosts those are 0.16 eV (26%) and 0.18 eV (16%). A missed path leaves a barrier too high, and a missed site leaves a solution energy too high and usually its barrier too low. A settling of the glass that no run exposed counts as binding, and leaves a solution energy too low. The later rounds of the search lowered the first round's top by over 0.1 eV in 161 of 791 voids. In 5% of hops the motion across the top is chiefly the host's, so the barrier of the guest's own step may differ. In 15 cases, a search twice as hard from another seed moved 90 solution energies by a mean of 0.24 eV (31% of their mean size): 22 down and 14 up by over 0.1 eV, and at worst by 2.0. It moved 88 barriers by a mean of 0.29 eV (22% of their mean size): 22 down and 24 up by over 0.1 eV, and at worst by 2.5. It moved those 15 cases' mean barriers by a mean of 0.16 eV (12% of their mean size). Going from the one k-point to the mesh moved 1309 barriers of voids and vacancies by a mean of 0.05 eV (5% of their mean size), and a 3×3×3 mesh then moved 16 voids' barriers by a mean of 0.02 eV (1% of their mean size). VASP's r²SCAN, on the same structures, differed from 23 barriers by a mean of 0.005 eV (0.5% of their mean size). The test of a top's order left 13 voids' barriers unchanged, 12 of them in metallic glasses. Three more, in trial cells of nitrides, gave no comparison, as the repeat found a lower start. No larger cell was tried.", "the_host": {"cells": "3 periodic cells with no surface, chosen from four or five for a low energy and no strong Bragg peak, though so small a cell can be partly ordered or demixed. Learned potentials quenched them from the melt (NEP89, under 1 GPa, at about 2 and 30 K/ps; PET-MAD-S 1.6 at about 60 K/ps). The learned PET-MAD-S 1.6 annealed each briefly and kept whichever of 520 or more local disturbances, swaps of unlike atoms among them, lowered it, and r²SCAN relaxed it to about zero stress. Such a glass can still settle further, and a deposited film can be more porous, less pure or crystalline.", "atoms_in_a_cell": {"Ni": 55, "W": 45}, "in_r²SCAN_without_spin": {"density_g_cm3": 14.75, "one_cell's_rough_bulk_modulus_GPa": 280, "states_at_the_Fermi_level_per_eV_and_atom": 0.85, "mean_Bader_charges_e": {"Ni": -0.38, "W": 0.46}}}, "over_the_voids": {"solution_energy_eV": {"count": 6, "mean": {"PBEsol": -0.11, "RPBE": 0.04}, "r²SCAN's_range": [-0.89, 1.06], "r²SCAN's_standard_error": 0.3, "methods'_agreement_beyond_0.05_eV": {"on_each_member's_sign": {"agree": 5, "disagree": 0, "too_close_to_tell": 1}, "on_each_pair's_order": {"agree": 14, "disagree": 0, "too_close_to_tell": 1}}}, "barrier_eV": {"count": 6, "mean": {"r²SCAN": 1.99, "PBEsol": 2.0, "RPBE": 1.83}, "r²SCAN's_range": [1.04], "r²SCAN's_standard_error": 0.35, "methods'_agreement_beyond_0.05_eV": {"on_each_member's_sign": {"agree": 6, "disagree": 0}, "on_each_pair's_order": {"agree": 15, "disagree": 0}}}, "top_over_the_element_eV": {"count": 6, "mean": {"r²SCAN": 1.87, "PBEsol": 1.89, "RPBE": 1.87}, "r²SCAN's_range": [0.85], "r²SCAN's_standard_error": 0.25, "methods'_agreement_beyond_0.05_eV": {"on_each_member's_sign": {"agree": 6, "disagree": 0}, "on_each_pair's_order": {"agree": 14, "disagree": 0, "too_close_to_tell": 1}}}}, "voids": [{"cell": 1, "took_the_site_of_a_host_atom": "Ni", "doubts": ["Some of these results are doubtful; see the notes after them."], "solution_energy_eV": {"r²SCAN": -0.16, "PBEsol": -0.2, "RPBE": -0.04}, "barrier_eV": {"r²SCAN": 2.08, "PBEsol": 2.09, "RPBE": 2.01}, "top_over_the_element_eV": {"r²SCAN": 1.92, "PBEsol": 1.89, "RPBE": 1.98}, "end_over_start_eV": {"r²SCAN": 0.26, "PBEsol": 0.26, "RPBE": 0.18}, "log10_of_the_hop's_rate_per_s": {"100 °C": {"r²SCAN": -15.2, "PBEsol": -15.4, "RPBE": -14.3, "spread": 1.1}, "400 °C": {"r²SCAN": -2.4, "PBEsol": -2.5, "RPBE": -1.9, "spread": 0.6}}, "in_r²SCAN": {"start's_distance_from_the_void_Å": 2.1, "at_the_start": {"neighbours": {"Ni": {"count": 4, "shortest_Å": 2.49, "mean_Å": 2.57}, "W": {"count": 6, "shortest_Å": 2.66, "mean_Å": 2.83}}, "charge_e": 0.13, "volume_Å³": 12.3, "moment_μB": 0.0, "atoms_near": "Ni 1.96 -0.80 -1.32; Ni 0.08 2.02 1.52; Ni -1.92 1.53 -0.81; W 2.38 1.03 0.58; W -2.50 -0.89 -0.22; Ni 0.30 2.56 -0.70; W -0.39 -1.34 -2.30; W 0.24 -0.17 2.72; W -2.23 1.14 1.73; Ni -0.97 -2.88 -0.06; Ni -1.64 -1.65 1.97; W 1.81 1.39 -2.23; Ni 0.67 -2.50 1.96; W -0.66 1.32 -2.97; W 1.43 -3.07 -0.31"}, "host_atoms_displaced_over_1_Å_at_the_start": {"Ni": 2}, "rise_in_the_cell's_pressure_on_insertion_GPa": 2.58, "estimated_change_at_a_relaxed_volume_eV": {"solution_energy": -0.1, "barrier": -0.05}, "at_the_top": {"neighbours": {"Ni": {"count": 6, "shortest_Å": 2.25, "mean_Å": 2.44}, "W": {"count": 5, "shortest_Å": 2.73, "mean_Å": 2.89}}, "charge_e": 0.19, "volume_Å³": 11.3, "moment_μB": 0.0, "atoms_near": "Ni 1.11 0.89 -1.74; Ni -0.36 -1.20 1.89; Ni -2.00 -1.33 -0.30; Ni -0.93 2.18 -0.68; Ni 1.81 -1.56 0.78; Ni 2.69 0.27 -0.26; W -0.80 1.32 2.25; W -1.35 0.21 -2.45; W 1.35 2.52 0.36; W -0.18 -2.94 -0.42; W 1.98 0.67 2.20; Ni 0.91 -1.24 -2.76; Ni -2.66 -0.28 1.77; W -3.27 0.80 -0.39"}, "moving_most_across_the_top": "W, 3.0 Å from the guest", "at_the_end": {"neighbours": {"Ni": {"count": 9, "shortest_Å": 2.42, "mean_Å": 2.53}, "W": {"count": 4, "shortest_Å": 2.87, "mean_Å": 3.03}}, "charge_e": 0.3, "volume_Å³": 11.3, "moment_μB": 0.0}, "jump_Å": 3.41, "neighbours_left_behind": 8, "other_atoms_that_moved_over_1_Å": ["W 2.8", "Ni 2.8", "W 2.6"], "band": [[0.0, 0.0], [0.6, 0.21], [0.8, 1.13], [1.2, 0.97], [1.08], [1.7, 1.5], [1.8, 2.11], [1.8, 1.6], [2.1, 1.15], [2.9, 0.68], [3.4, 0.27]], "other_bands'_tops_eV": ["2.53", "3.50", "3.51", "4.32 (unfinished)", "4.62 (unfinished)", "4.31 (unfinished)"], "moved_with_spin": false, "rise_in_the_cell's_pressure_from_start_to_top_GPa": 0.57}, "notes_on_the_results": {"doubts": ["The motion across the top is chiefly that of other atoms, so the barrier of the hopping atom's own step may differ."]}}, {"cell": 1, "took_the_site_of_a_host_atom": "W", "solution_energy_eV": {"PBEsol": -0.55, "RPBE": -0.26}, "barrier_eV": {"PBEsol": 3.18, "RPBE": 2.94}, "top_over_the_element_eV": {"PBEsol": 2.63, "RPBE": 2.67}, "end_over_start_eV": {"PBEsol": 0.13, "RPBE": 0.11}, "log10_of_the_hop's_rate_per_s": {"100 °C": {"r²SCAN": -29.1, "PBEsol": -30.1, "RPBE": -26.8, "spread": 3.3}, "400 °C": {"r²SCAN": -10.1, "PBEsol": -10.7, "RPBE": -8.8, "spread": 1.9}}, "in_r²SCAN": {"start's_distance_from_the_void_Å": 2.0, "at_the_start": {"neighbours": {"Ni": {"count": 3, "shortest_Å": 2.44, "mean_Å": 2.6}, "W": {"count": 8, "shortest_Å": 2.69, "mean_Å": 2.8}}, "charge_e": -0.04, "volume_Å³": 12.5, "moment_μB": 0.0, "atoms_near": "Ni -1.78 0.91 -1.40; Ni 1.61 -0.04 2.12; W 2.32 -1.35 -0.06; Ni -0.28 2.67 -0.28; W -2.39 -1.25 -0.26; W 0.06 -2.16 1.67; W 0.07 1.91 2.00; W 2.30 1.62 -0.05; W 0.51 1.57 -2.30; W -2.39 1.13 1.24; Ni -0.46 -0.71 -2.81; W -0.28 -2.65 -1.32; Ni -0.75 -0.23 3.01"}, "host_atoms_displaced_over_1_Å_at_the_start": {"Ni": 3, "W": 2}, "rise_in_the_cell's_pressure_on_insertion_GPa": 2.2, "estimated_change_at_a_relaxed_volume_eV": {"solution_energy": -0.07, "barrier": -0.15}, "at_the_top": {"neighbours": {"Ni": {"count": 3, "shortest_Å": 2.09, "mean_Å": 2.37}, "W": {"count": 7, "shortest_Å": 2.45, "mean_Å": 2.89}}, "charge_e": 0.0, "volume_Å³": 12.5, "moment_μB": 0.0, "atoms_near": "Ni -0.03 0.09 2.09; Ni -0.04 -0.67 -2.06; W 0.84 1.92 -1.27; W -0.18 -2.61 -0.38; W -2.23 -0.99 1.05; Ni -0.05 2.72 0.90; W 2.46 -1.20 1.23; Ni 2.07 -1.91 -1.23; W -2.58 -0.54 -1.64; W 2.41 1.65 1.14; W 3.07 0.38 -1.07; Ni -1.15 1.56 -2.84"}, "moving_most_across_the_top": "the guest", "at_the_end": {"neighbours": {"Ni": {"count": 7, "shortest_Å": 2.42, "mean_Å": 2.51}, "W": {"count": 5, "shortest_Å": 2.58, "mean_Å": 2.67}}, "charge_e": 0.03, "volume_Å³": 10.9, "moment_μB": 0.0}, "jump_Å": 2.43, "neighbours_left_behind": 6, "other_atoms_that_moved_over_1_Å": ["Ni 2.5"], "band": [[0.0, 0.0], [0.4, 0.47], [0.8, 1.54], [1.1, 2.68], [1.3, 2.99], [2.58], [1.3, 2.61], [1.3, 3.16], [1.6, 2.27], [2.2, 0.48], [2.4, 0.11]], "other_bands'_tops_eV": ["4.15", "3.28 (unfinished)", "4.03 (unfinished)", "4.27 (unfinished)", "4.73 (unfinished)"], "moved_with_spin": false, "rise_in_the_cell's_pressure_from_start_to_top_GPa": 1.66}}, {"cell": 2, "took_the_site_of_a_host_atom": "Ni", "solution_energy_eV": {"r²SCAN": -0.62, "PBEsol": -0.6, "RPBE": -0.4}, "barrier_eV": {"r²SCAN": 2.84, "PBEsol": 2.76, "RPBE": 2.51}, "top_over_the_element_eV": {"r²SCAN": 2.21, "PBEsol": 2.16, "RPBE": 2.11}, "end_over_start_eV": {"r²SCAN": -0.04, "PBEsol": -0.08, "RPBE": -0.14}, "log10_of_the_hop's_rate_per_s": {"100 °C": {"r²SCAN": -25.4, "PBEsol": -24.3, "RPBE": -21.1, "spread": 4.3}, "400 °C": {"r²SCAN": -8.1, "PBEsol": -7.5, "RPBE": -5.7, "spread": 2.4}}, "in_r²SCAN": {"at_the_start": {"neighbours": {"Ni": {"count": 5, "shortest_Å": 2.37, "mean_Å": 2.57}, "W": {"count": 8, "shortest_Å": 2.62, "mean_Å": 2.86}}, "charge_e": 0.07, "volume_Å³": 11.6, "moment_μB": 0.0, "atoms_near": "Ni -1.65 0.21 1.69; Ni -1.69 -1.86 -0.08; Ni -2.43 0.36 -0.62; Ni -0.79 1.92 -1.60; W 1.47 0.64 -2.07; W 2.46 -0.99 0.25; W -1.02 -0.45 -2.47; W 0.57 1.62 2.14; Ni 0.57 -2.68 0.66; W 0.66 -1.06 2.54; W 0.57 -2.38 -1.71; W -1.57 2.60 0.64; W 1.10 3.02 -0.15; Ni 2.88 1.53 0.47"}, "host_atoms_displaced_over_1_Å_at_the_start": {"Ni": 1}, "rise_in_the_cell's_pressure_on_insertion_GPa": 2.17, "estimated_change_at_a_relaxed_volume_eV": {"solution_energy": -0.07, "barrier": -0.07}, "at_the_top": {"neighbours": {"Ni": {"count": 6, "shortest_Å": 2.28, "mean_Å": 2.43}, "W": {"count": 5, "shortest_Å": 2.6, "mean_Å": 2.83}}, "charge_e": 0.07, "volume_Å³": 11.3, "moment_μB": 0.0, "atoms_near": "Ni 0.77 -1.70 1.31; Ni -0.42 1.82 -1.37; Ni -1.15 -0.36 1.98; Ni -0.68 -0.88 -2.06; W 1.98 -0.08 -1.69; Ni -1.23 -2.31 0.08; Ni -2.61 -0.41 -0.45; W -1.01 2.24 1.12; W 1.16 0.76 2.45; W 1.64 2.29 0.29; W 0.92 -2.65 -1.56; W 3.00 -1.77 0.52; Ni -2.93 1.86 -0.66"}, "moving_most_across_the_top": "Ni, 2.3 Å from the guest", "at_the_end": {"neighbours": {"Ni": {"count": 10, "shortest_Å": 2.29, "mean_Å": 2.51}, "W": {"count": 3, "shortest_Å": 2.84, "mean_Å": 2.97}}, "charge_e": 0.26, "volume_Å³": 10.6, "moment_μB": 0.0}, "jump_Å": 2.59, "neighbours_left_behind": 7, "other_atoms_that_moved_over_1_Å": ["Ni 3.0", "Ni 2.6", "W 2.3", "W 2.2"], "band": [[0.0, 0.0], [0.1, 0.22], [0.1, 0.8], [0.2, 1.13], [0.4, 1.55], [0.5, 2.22], [0.9, 2.73], [2.36], [1.9, 1.5], [2.3, 0.54], [2.6, -0.18]], "other_bands'_tops_eV": ["3.15", "4.23 (unfinished)", "4.33 (unfinished)"], "moved_with_spin": false, "rise_in_the_cell's_pressure_from_start_to_top_GPa": 0.88}}, {"cell": 2, "took_the_site_of_a_host_atom": "W", "solution_energy_eV": {"r²SCAN": -0.89, "PBEsol": -0.92, "RPBE": -0.66}, "barrier_eV": {"r²SCAN": 1.75, "PBEsol": 1.77, "RPBE": 1.46}, "top_over_the_element_eV": {"r²SCAN": 0.85, "PBEsol": 0.85, "RPBE": 0.8}, "end_over_start_eV": {"PBEsol": 0.14}, "log10_of_the_hop's_rate_per_s": {"100 °C": {"r²SCAN": -10.7, "PBEsol": -11.0, "RPBE": -6.8, "spread": 4.2}, "400 °C": {"r²SCAN": 0.1, "PBEsol": -0.1, "RPBE": 2.2, "spread": 2.3}}, "in_r²SCAN": {"start's_distance_from_the_void_Å": 3.7, "at_the_start": {"neighbours": {"Ni": {"count": 6, "shortest_Å": 2.35, "mean_Å": 2.47}, "W": {"count": 5, "shortest_Å": 2.57, "mean_Å": 2.75}}, "charge_e": 0.02, "volume_Å³": 11.5, "moment_μB": 0.0, "atoms_near": "Ni 1.73 1.56 -0.30; Ni 1.70 -0.52 -1.64; Ni -1.12 0.54 2.11; Ni -0.27 0.96 -2.26; Ni 0.42 -1.54 1.91; W -2.00 -1.52 0.54; Ni 1.24 0.83 2.15; W 2.53 -0.68 0.64; W -2.47 1.05 -0.37; W -0.57 -1.52 -2.36; W -0.45 2.85 -0.41; Ni -0.54 -3.33 -0.34"}, "host_atoms_displaced_over_1_Å_at_the_start": {"Ni": 1, "W": 2}, "rise_in_the_cell's_pressure_on_insertion_GPa": 1.96, "estimated_change_at_a_relaxed_volume_eV": {"solution_energy": -0.06, "barrier": -0.07}, "at_the_top": {"neighbours": {"Ni": {"count": 5, "shortest_Å": 2.42, "mean_Å": 2.52}, "W": {"count": 5, "shortest_Å": 2.57, "mean_Å": 2.73}}, "charge_e": 0.08, "volume_Å³": 11.9, "moment_μB": 0.0, "atoms_near": "Ni -0.98 0.64 2.12; Ni -0.93 -2.11 -0.84; Ni -1.04 2.19 0.46; Ni 1.41 0.73 -1.91; W 2.45 0.65 0.41; W -2.55 -0.14 -0.37; W 1.74 -1.69 -1.24; Ni 0.70 -2.56 0.86; W -0.87 -0.26 -2.70; Ni 0.99 1.99 1.90; W -1.63 -1.77 1.70; Ni 1.21 2.77 -0.55; Ni -0.57 2.18 -2.39"}, "moving_most_across_the_top": "Ni, 2.4 Å from the guest", "at_the_end": {"neighbours": {"Ni": {"count": 4, "shortest_Å": 2.43, "mean_Å": 2.53}, "W": {"count": 7, "shortest_Å": 2.63, "mean_Å": 2.75}}, "charge_e": 0.0, "volume_Å³": 11.8, "moment_μB": 0.0}, "jump_Å": 2.44, "neighbours_left_behind": 6, "other_atoms_that_moved_over_1_Å": ["Ni 2.6", "Ni 2.5"], "band": [[0.0, 0.0], [0.2, 0.17], [0.6, 0.77], [0.9, 1.28], [1.1, 1.8], [1.82], [1.6, 1.73], [2.0, 1.35], [2.3, 0.8], [2.5, 0.26], [2.4, 0.14]], "other_bands'_tops_eV": ["2.94", "3.02 (unfinished)", "3.27 (unfinished)"], "moved_with_spin": false, "rise_in_the_cell's_pressure_from_start_to_top_GPa": 0.97}}, {"cell": 3, "solution_energy_eV": {"r²SCAN": 1.06, "PBEsol": 1.11, "RPBE": 1.09}, "barrier_eV": {"r²SCAN": 1.04, "PBEsol": 1.08, "RPBE": 0.99}, "top_over_the_element_eV": {"r²SCAN": 2.1, "PBEsol": 2.19, "RPBE": 2.08}, "end_over_start_eV": {"PBEsol": 0.16, "RPBE": 0.11}, "log10_of_the_hop's_rate_per_s": {"100 °C": {"r²SCAN": -1.2, "PBEsol": -1.7, "RPBE": -0.5, "spread": 1.2}, "400 °C": {"r²SCAN": 5.3, "PBEsol": 5.1, "RPBE": 5.7, "spread": 0.6}}, "in_r²SCAN": {"start's_distance_from_the_void_Å": 0.7, "at_the_start": {"neighbours": {"Ni": {"count": 5, "shortest_Å": 2.21, "mean_Å": 2.29}, "W": {"count": 5, "shortest_Å": 2.44, "mean_Å": 2.76}}, "charge_e": -0.07, "volume_Å³": 10.8, "moment_μB": 0.0, "atoms_near": "Ni 1.20 -0.54 1.78; Ni -0.83 0.90 1.89; Ni -1.96 0.12 -1.17; Ni 2.11 0.05 -0.98; Ni -0.64 2.22 -0.41; W 0.07 -2.06 -1.32; W 1.51 1.96 1.00; W 0.02 0.99 -2.50; W -2.33 -0.98 1.09; Ni -0.37 -2.55 1.67; W 2.19 -2.34 0.55; Ni -2.80 1.73 0.62; Ni -2.48 -2.27 -1.09; Ni 3.40 0.33 1.12"}, "host_atoms_displaced_over_1_Å_at_the_start": {}, "rise_in_the_cell's_pressure_on_insertion_GPa": 3.07, "estimated_change_at_a_relaxed_volume_eV": {"solution_energy": -0.14, "barrier": -0.03}, "at_the_top": {"neighbours": {"Ni": {"count": 4, "shortest_Å": 2.25, "mean_Å": 2.42}, "W": {"count": 6, "shortest_Å": 2.5, "mean_Å": 2.76}}, "charge_e": 0.03, "volume_Å³": 11.3, "moment_μB": 0.0, "atoms_near": "Ni 2.25 0.04 -0.17; Ni -0.01 -0.69 2.26; W -0.95 -2.30 -0.20; W -1.04 1.11 -2.00; Ni -2.50 -0.14 -0.30; Ni -1.55 1.99 0.28; W 0.56 1.88 1.73; W 1.08 2.51 -0.85; W 1.57 -2.22 -1.06; Ni 1.52 0.27 -2.56; Ni -0.22 -1.33 -2.69; Ni 2.29 0.15 2.08; Ni -1.81 0.72 2.41; W 1.29 -2.48 1.50"}, "moving_most_across_the_top": "Ni, 4.2 Å from the guest", "at_the_end": {"neighbours": {"Ni": {"count": 4, "shortest_Å": 2.41, "mean_Å": 2.49}, "W": {"count": 7, "shortest_Å": 2.64, "mean_Å": 2.74}}, "charge_e": -0.04, "volume_Å³": 11.7, "moment_μB": 0.0}, "jump_Å": 2.23, "neighbours_left_behind": 4, "other_atoms_that_moved_over_1_Å": ["Ni 2.5", "Ni 2.4"], "band": [[0.0, 0.0], [0.3, 0.23], [0.8, 0.75], [1.3, 1.01], [1.5, 0.89], [1.8, 0.75], [2.0, 0.54], [2.2, 0.32], [2.2, 0.28], [2.2, 0.19]], "other_bands'_tops_eV": ["1.02", "1.63", "1.32 (unfinished)", "1.43 (unfinished)", "1.63 (unfinished)"], "moved_with_spin": false, "rise_in_the_cell's_pressure_from_start_to_top_GPa": 0.27}}, {"cell": 3, "took_the_site_of_a_host_atom": "Ni", "solution_energy_eV": {"r²SCAN": 0.39, "RPBE": 0.52}, "barrier_eV": {"r²SCAN": 1.15, "PBEsol": 1.13, "RPBE": 1.06}, "top_over_the_element_eV": {"r²SCAN": 1.55, "PBEsol": 1.62, "RPBE": 1.58}, "end_over_start_eV": {"r²SCAN": 1.0, "PBEsol": 0.97, "RPBE": 0.82}, "log10_of_the_hop's_rate_per_s": {"100 °C": {"r²SCAN": -2.7, "PBEsol": -2.4}, "400 °C": {"r²SCAN": 4.5, "PBEsol": 4.7, "RPBE": 5.2, "spread": 0.7}}, "in_r²SCAN": {"start's_distance_from_the_void_Å": 1.6, "at_the_start": {"neighbours": {"Ni": {"count": 8, "shortest_Å": 2.46, "mean_Å": 2.65}, "W": {"count": 6, "shortest_Å": 2.79, "mean_Å": 2.93}}, "charge_e": 0.24, "volume_Å³": 11.6, "moment_μB": 0.0, "atoms_near": "Ni -1.80 1.55 -0.64; Ni 0.50 1.90 -1.61; Ni 0.02 -1.80 -1.80; Ni 0.00 0.55 2.52; Ni 2.10 0.46 1.45; Ni -1.18 0.08 -2.46; W 0.91 -1.69 2.03; W -2.34 -1.46 -0.61; W 2.35 -1.47 -0.60; Ni 1.39 0.07 -2.48; W 0.43 2.75 0.73; Ni -0.08 -2.87 0.30; W -1.94 -1.14 2.04; Ni -2.04 1.47 1.76; W 2.94 1.13 -0.72"}, "host_atoms_displaced_over_1_Å_at_the_start": {"Ni": 2}, "rise_in_the_cell's_pressure_on_insertion_GPa": 2.89, "estimated_change_at_a_relaxed_volume_eV": {"solution_energy": -0.12, "barrier": -0.03}, "at_the_top": {"neighbours": {"Ni": {"count": 4, "shortest_Å": 2.24, "mean_Å": 2.33}, "W": {"count": 4, "shortest_Å": 2.48, "mean_Å": 2.57}}, "charge_e": -0.12, "volume_Å³": 11.6, "moment_μB": 0.0, "atoms_near": "Ni 1.73 0.62 -1.28; Ni 1.27 1.06 1.64; Ni -0.96 1.93 0.96; Ni -0.50 1.84 -1.43; W -1.28 -1.37 -1.63; W -1.29 -0.97 1.91; W 2.08 -1.25 0.88; W -2.55 0.78 -0.48; Ni 1.14 -2.74 -0.71; Ni 1.17 -1.39 -2.73; Ni 0.20 -2.92 1.64; Ni 0.09 0.63 -3.33; Ni 0.89 -0.91 3.18; W 1.69 3.04 -0.18; Ni 3.34 0.90 0.50"}, "moving_most_across_the_top": "W, 2.5 Å from the guest", "at_the_end": {"neighbours": {"Ni": {"count": 7, "shortest_Å": 2.38, "mean_Å": 2.6}, "W": {"count": 4, "shortest_Å": 2.54, "mean_Å": 2.64}}, "charge_e": 0.03, "volume_Å³": 11.7, "moment_μB": 0.0}, "jump_Å": 2.18, "neighbours_left_behind": 7, "other_atoms_that_moved_over_1_Å": ["Ni 2.5", "Ni 2.0", "W 1.7", "Ni 1.2"], "band": [[0.0, 0.0], [0.3, 0.26], [0.5, 0.6], [0.8, 0.92], [1.2, 1.17], [1.25], [1.5, 1.37], [1.6], [1.8, 1.32], [2.1, 1.19], [2.2, 1.08]], "other_bands'_tops_eV": ["1.48", "2.08 (unfinished)", "2.10 (unfinished)", "2.17 (unfinished)"], "moved_with_spin": false, "rise_in_the_cell's_pressure_from_start_to_top_GPa": 0.3}}], "run_times": ["a search for paths on the learned potential PET-MAD-S 1.6 (101 atoms): 2,814 s on 16 vCPUs (Intel Xeon).", "r²SCAN relaxations and elastic bands in our DFT code, for a guest in a void, 15 runs (101 atoms): 28 to 107 s each on one H100.", "searches for saddles and their ends with a learned potential, and not DFT, 7 runs (101 atoms): 63 to 168 s each on one shared H100.", "searches for lower electronic states, and single points in r²SCAN, PBEsol and RPBE, in our DFT code, 7 runs (100 to 101 atoms): 49 to 132 s each on one H100.", "a search for paths on the learned potential PET-MAD-S 1.6 (101 atoms): 2,264 s on 4 vCPUs (AMD EPYC).", "r²SCAN relaxation of an element's crystal in our DFT code (2 atoms): 9 s on 8 vCPUs (AMD EPYC).", "PBEsol relaxation of an element's crystal in our DFT code (2 atoms): 6 s on 8 vCPUs (AMD EPYC).", "RPBE relaxation of an element's crystal in our DFT code (2 atoms): 7 s on 8 vCPUs (AMD EPYC).", "searches for lower electronic states, and single points in r²SCAN, PBEsol and RPBE, in our DFT code, 2 runs (100 atoms): 46 to 49 s each on one H200."]}